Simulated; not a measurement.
{"formula": "La3SnO6", "space_group": "R-3", "property": "Seebeck coefficient against doping and temperature", "of": {"carriers": "electrons"}, "method": {"name": "Boltzmann equation at a constant relaxation time, on r²SCAN's bands with spin–orbit coupling", "program": "The DFT code and BoltzTraP2 26.3.1", "known_error": "In our only tests with gaps over 1 eV in r²SCAN, on three oxides and TiCoSb, whose gaps reach 2.2 eV, it fell short of all 14 measured coefficients, typically by a third."}, "notes": ["BoltzTraP2 interpolated the bands from 66 k-points that symmetry leaves distinct, and misses further points near the edges by about 1 meV.", "Each mass is that of one parabolic band with as many electrons and the same conductivity or Seebeck coefficient.", "The values without an axis are for grains of all orientations side by side.", "While one sign of carrier conducts, the coefficient depends on how the relaxation time changes with energy, and not on its length. The second set of values has scattering in proportion to the density of states, which in doped crystals missed measurements by more, nearly always falling short, and sometimes had the wrong sign.", "The highest power factor is sought among the dopings of 10¹⁷ to 10²¹ per cm³ that give the coefficient the carriers' own sign, and leave the Fermi level within 0.5 eV of the gap.", "Doping only moves the Fermi level in the static crystal's bands, which is crude at 10²¹ per cm³. Phonon drag and polarons are left out, and whether the crystal can be so doped or so heated isn't calculated.", "The remaining notes are on the crystal's structure and ground state.", "The gap in r²SCAN is typically 20 to 30% too narrow, by our tests."], "structure": {"cell": {"a": 10.299, "c": 11.44}, "sites": [["La", "18f", 0.0394, 0.2662, 0.203], ["Sn", "3a", 0, 0, 0], ["Sn", "3b", 0, 0, 0.5], ["O", "18f", 0.0274, 0.1756, 0.8899], ["O", "18f", 0.0363, 0.2359, 0.4068]], "relaxed_in": "r²SCAN", "starting_structure": "a calculated one from the Alexandria database"}, "values": {"net_doping_per_cm3": [1e+18, 1e+19, 1e+20, 1e+21], "seebeck_coefficient_microvolt_per_K": {"300 K": [-704, -506, -307, -99], "600 K": [-726, -528, -328, -117], "900 K": [-737, -539, -339, -128]}, "seebeck_coefficient_with_scattering_by_density_of_states_microvolt_per_K": {"300 K": [-682, -484, -285, -81], "600 K": [-720, -522, -322, -116], "900 K": [-779, -581, -383, -197]}, "seebeck_coefficient_by_axis_microvolt_per_K": {"a": {"300 K": [-699, -500, -301, -93], "600 K": [-722, -524, -324, -113], "900 K": [-737, -539, -340, -131]}, "c": {"300 K": [-706, -508, -308, -101], "600 K": [-728, -529, -330, -118], "900 K": [-737, -538, -339, -128]}}, "conductivity_over_relaxation_time_1e18_per_ohm_m_s": {"300 K": [0.0061, 0.061, 0.6, 4.9], "600 K": [0.0036, 0.035, 0.35, 2.8], "900 K": [0.0024, 0.024, 0.24, 1.9]}, "conductivity_over_relaxation_time_by_axis_1e18_per_ohm_m_s": {"a": {"300 K": [0.0021, 0.021, 0.21, 1.6], "600 K": [0.0012, 0.012, 0.12, 0.92], "900 K": [0.00079, 0.0079, 0.078, 0.63]}, "c": {"300 K": [0.014, 0.14, 1.4, 11], "600 K": [0.0083, 0.083, 0.81, 6.6], "900 K": [0.0056, 0.056, 0.55, 4.5]}}, "fermi_level_above_the_conduction_band_bottom_eV": {"300 K": [-0.17, -0.11, -0.04, 0.03], "600 K": [-0.38, -0.26, -0.14, 0.0], "900 K": [-0.59, -0.42, -0.24, -0.04]}, "conductivity_mass_in_electron_masses": {"300 K": [4.6, 4.6, 4.7, 5.8], "600 K": [7.9, 8.0, 8.1, 10], "900 K": [12, 12, 12, 15]}, "seebeck_mass_in_electron_masses": {"300 K": [5.1, 5.1, 5.0, 3.6], "600 K": [3.0, 3.0, 3.0, 2.2], "900 K": [2.2, 2.2, 2.1, 1.6]}, "highest_power_factor_over_relaxation_time_1e10_W_per_m_K2_s": {"300 K": 7.7, "600 K": 5.5, "900 K": 4.1}, "doping_at_that_power_factor_per_cm3": {"300 K": 4e+20, "600 K": 4e+20, "900 K": 4e+20}, "seebeck_coefficient_at_that_power_factor_microvolt_per_K": {"300 K": -195, "600 K": -205, "900 K": -206}, "gap_of_these_bands_eV": 2.56}, "ground_state": {"method": "r²SCAN", "program": "dft", "energy_above_hull_meV_per_atom": 104, "magnetic_order": "none"}, "notes_on_the_results": {"notes": ["The bands have a gap of 2.56 eV, against a gap of 2.57 eV without spin–orbit coupling. r²SCAN puts empty f bands too low and filled ones too high, so these results would be unreliable if the narrow f bands of La lay near a band edge, which this calculation doesn't tell.", "Within 0.3 eV of their bottom, the conduction bands have minima at a point near k = (0, 0.02, 0.43) (2 valleys). Here k is in the reciprocal axes of the conventional cell. Valleys with a barrier of under 15 meV between them count as one."]}, "run_times": {"this_property": ["r²SCAN+SOC single point with band energies, 2 runs (20 atoms, 32 k-points): 26 s (bands at 26 k-points) and 60 s (bands at 80 k-points) on 16 vCPUs (AMD EPYC).", "BoltzTraP2, band interpolation and Boltzmann transport (20 atoms, 7 bands, 66 irreducible k-points): 5 s on 4 vCPUs (Intel Xeon).", "BoltzTraP2, band interpolation and search for valleys (20 atoms, 7 bands, 66 irreducible k-points): 3 s on 4 vCPUs (Intel Xeon).", "Together these used 23 vCPU-minutes."]}}